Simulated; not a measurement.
{"formula": "K2Ho2PaS6", "space_group": "C2/m", "property": "refractive index and optical absorption", "method": {"name": "r²SCAN+rVV10 by independent particles, moved to HSE06's gap, without excitons, local fields, phonons or spin–orbit coupling", "program": "our DFT code", "known_error": "We have no test on magnets or with 4f electrons held in the core, and in our tests on 54 other crystals with direct gaps over 1.2 eV, it missed the refractive index measured below the gap by 3% on average."}, "notes": ["Spin–orbit coupling, which is left out, splits a partly filled f shell, and may change the gap and this spectrum markedly.", "The onsets share the error of HSE06's gap. We have no test on such magnets, and in our tests on four magnetic dioxides of actinides HSE06 missed the measured gap by 0.3 eV on average.", "Coordinates of k are in the reciprocal axes of the conventional cell.", "The remaining notes are on the crystal's structure and ground state.", "Few compounds of Pa have been made, so a missing competing phase is likelier than usual.", "Ho is calculated as trivalent, with its 4f electrons held in the core, so their moment and levels are left out. Its PAW file is pslibrary's, regenerated with an added f projector that was set by agreement with VASP.", "A partly filled 5f shell has several states in r²SCAN, and a calculation can end in one that is up to 0.1 eV per atom above the lowest, with another gap and another ranking of the magnetic orders.", "r²SCAN puts the filled 5f levels of protactinium too high and the empty ones too low, so the real gap may be much wider than r²SCAN's.", "The ground state's values with spin–orbit coupling are our DFT code's without it, plus the changes that VASP finds in r²SCAN, since our DFT code can't add it with our PAW files that hold 4f electrons in the core.", "r²SCAN+rVV10 can choose the wrong magnetic order, or give one to a crystal that really has none."], "caution": "Some of these results are doubtful; see the notes after them.", "values": {"refractive_index_at_long_wavelengths": 2.12, "electronic_permittivity": 4.5, "refractive_index_at_589_nm": 2.42, "refractive_index_at_589_nm_by_polarisation": {"perpendicular to the ab plane": 2.08, "along a": 2.58, "along b": 2.57}, "birefringence_at_long_wavelengths": 0.184, "birefringence_at_589_nm": 0.502, "abbe_number": null, "onset_of_direct_absorption_at_1_per_μm_eV": 1.99, "onset_above_band_gap_eV": 0.04, "onset_of_direct_absorption_at_10_per_μm_eV": 4.71, "direct_absorption_at_589_nm_per_μm": 4.7, "efficiency_of_an_ideal_solar_cell_0.5_μm_thick_by_direct_absorption_percent": 18.8}, "structure": {"cell": {"a": 6.918, "b": 11.991, "c": 7.735, "beta": 107.44}, "sites": [["K", "4g", 0, 0.1678, 0], ["Ho", "4h", 0, 0.3339, 0.5], ["Pa", "2c", 0, 0, 0.5], ["S", "4i", 0.2657, 0, 0.3005], ["S", "8j", 0.2324, 0.1677, 0.699]], "relaxed_in": "r²SCAN+rVV10", "starting_structure": "a calculated one from the Alexandria database"}, "ground_state": {"method": "r²SCAN+rVV10", "program": "our DFT code", "energy_above_hull_meV_per_atom": 25, "magnetic_order_without_4f_moments": "ferromagnetic", "kind_of_order_is_decided_in_this_method": false}, "notes_on_the_results": {"notes": ["Every transition is moved up by 1.28 eV, which makes the least direct gap 1.97 eV, as in HSE06. That is also its band gap, to within 0.02 eV.", "The transition across r²SCAN+rVV10's least direct gap, at the zone-boundary point k = (0, 1, 0), is weak: its Kane energy 2|p|²/m is 0.04 eV, as a mean over polarisations. The first transition at that point whose mean Kane energy is 1 eV or more lies 2.73 eV higher.", "Some polarisation reaches 1 per μm at 1.98 eV, and at 3.22 eV all of them do, a spread of 1.24 eV. The first polarisation lies along a and the last at 28° from c, 81° apart. In between, the strongest absorption falls back to 1.2 per μm, at 2.98 eV.", "Up to 9 eV, the mean ε₂, smoothed by 0.1 eV, has peaks of 1.2 at 2.2 eV, 6.4 at 5.1 eV and 7.2 at 8.7 eV.", "Light of 589 nm lies above the direct gap, so the index there is the real part of a complex one, which we haven't tested and which can change fast with the wavelength. The mean index doesn't rise from 656 nm to 486, where it is 2.28 and 2.14, so it has no Abbe number.", "Sunlight (AM1.5G) offers 15.6 mA/cm² above the band gap of 1.95 eV, of which a film 500 nm thick on a mirror, with no reflection at its front, absorbs 12.4. With only the radiative loss of a perfect absorber with that gap, a film's efficiency would be 18.8%. That is as uncertain as the absorption near the edge.", "The shift exceeds the gap that it corrects, so the strength of the absorption near the edge is uncertain. Where that absorption is strong, the index is uncertain too, even at long wavelengths. In a magnet one shift for all transitions is crude, and those within an ion's own shell, which colour many such crystals, are missing. With Pa, spin–orbit coupling could lower the edge by anything from almost nothing to about 1.2 eV, and no value from this spectrum is corrected for that. If p, d or f levels of Pa form a band edge, spin–orbit coupling mixes them, which can brighten a weak or forbidden transition, though not one that parity forbids, and can shrink the spread between polarisations. The 4f electrons of Ho are held in the core, so every transition from or to them is missing, and the real crystal can absorb light below these onsets. r²SCAN+rVV10 misplaces the f levels of Pa, so the transitions from or to them are unreliable.", "The remaining notes are on the crystal's structure and ground state.", "The ground state's moments on protactinium are the spins alone, without the orbital moments that spin–orbit coupling brings. The real moments on protactinium, and their order, may be quite different, or they may vanish.", "The magnetic order is undecided, since the lowest states are too close to rank with confidence."]}, "run_times": {"this_property": ["Our DFT code, HSE06 single point with band energies, 2 runs (11 atoms, 3×3×3 k-mesh, bands at 5 k-points, spin-polarised): 3.7 to 3.9 min each on 16 vCPUs (Intel Xeon).", "Our DFT code, PBEsol+U single point, 2 runs (11 atoms, 12 k-points, spin-polarised): 10 s to 1.7 min each on 4 vCPUs (Intel Xeon).", "Our DFT code, PBEsol+U search for the lowest filling of the orbitals (11 atoms, 12 k-points, spin-polarised, light settings): 16 s on 4 vCPUs (Intel Xeon).", "Our DFT code, r²SCAN+rVV10 single point with independent-particle optics, 2 runs (11 atoms, 192 k-points, spin-polarised): 58 s (1 k-point for the optics, 40 empty bands) and 8.8 min (77 empty bands, k·p interpolation between the k-points) on 16 vCPUs (Intel Xeon).", "Together these used 4.8 vCPU-hours."]}}